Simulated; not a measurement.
{"step": "C6H6* + O* → cyclo[CCHCHCHCHCH]* + OH*", "abbreviations": {"C6H6": "benzene, C6H6"}, "face": "Mo(110)", "about": "Part of a network of reactions for the thermal atomic layer deposition of Mo on itself. The slab was cut from the crystal at rev-vdW-DF2's lattice (a = 3.149 Å), and is 6.7 Å thick, with its lowest 50% of atoms held. In rev-vdW-DF2's tests of this slab with Cl, CO and an adatom, a finer k-mesh than the energies' moved an energy of adsorption by up to 0.03 eV (1.5%), a wider cell (where the site was the same) by 0.02 eV (0.8%), and more held layers by 0.02 eV (0.9%), where the percentages are of those energies' mean size. ", "method": "Plane-wave PAW DFT in our DFT code. rev-vdW-DF2 made the structures and vibrations, from starts that learned potentials proposed, and r²SCAN+rVV10, optB88-vdW and RPBE are single points on those structures. optB88-vdW is close kin to rev-vdW-DF2, so their agreement shows little, and RPBE has no dispersion, so it binds large fragments too weakly. A star marks what is adsorbed. Each fragment is alone in its cell on a clean face, where a film that grows is crowded and rough. Energies are electronic, with no zero-point energy unless they say so. The slab is Mo64, with its lowest 32 atoms held, in a cell of 1.12 nm² by 22.5 Å, with a dipole correction. Its k-mesh is 2×2 shifted for structures and 3×3 for energies, which are extrapolated from a Gaussian smearing of 0.2 eV. Each energy had a search for lower electronic states. rev-vdW-DF2's also tested for a magnet, and the other methods have spin only where it found one. Wavenumbers are with the slab held still, so by the reduced mass the stretch of a bond to one of its atoms is too low, by up to about half where that atom is much the lighter. Reactants and products are each at their lowest found, and apart, from runs that aren't among those timed here. Atoms count as bonded within 1.22 times the sum of their covalent radii plus 0.1 Å, and hollows of different stacking aren't told apart.", "search": "The learned potential PET-MAD began 18 scans and 40 guesses with the bonds half made, and refined the lowest, which it also tried at 24 other places. Another learned potential climbed from 32 copies of the lowest tops. DFT tried 3 of the lowest paths, and a lower one may exist. Moves between sites and conformers are taken to be faster than the step. One calculator jumped between all these structures, which is the likely cause of any warning on its trajectory's energy.", "known_errors": ["Against 15 barriers of small molecules on Ru, Rh, Ir and NiAl, derived from measurements (three are those of functionals that match molecular beams, one of them RPBE), the mean absolute error was 0.41 eV (46% of the mean size) in rev-vdW-DF2, 0.50 (55%) in r²SCAN+rVV10, 0.35 (39%) in optB88-vdW and 0.16 (18%) in RPBE. On average rev-vdW-DF2 put the 7 from the gas 0.56 eV (77%) too low, the 5 splittings on the surface 0.29 eV (31%) too low and the 3 recombinations 0.28 eV (22%) too high. In rev-vdW-DF2, 29 differences between them of over 0.2 eV (0.87 on average) were 58% off, and 86% had the right sign. So rev-vdW-DF2 missed our pass mark (0.2 eV and 25%, with differences under 50% off and 85% right in sign). RPBE met it. Trends between faces are barely tested. No measured case had a halogen, a precursor or a large ligand, or was on Mo or a silicide.", "A random 162 steps were searched again on PET-MAD alone, about three times as hard and from another seed. In rev-vdW-DF2 its top was over 0.1 eV lower (about 14% of a typical barrier) in 24, and that much higher in 11. Only 10 of the lower ones were converged saddles that lead to the products, and those were at most 0.5 eV lower.", "As a test of the program alone, VASP made r²SCAN+rVV10 single points on the same structures for 1099 steps of smaller fragments without spin. Its barriers differed from our DFT code's by a mean 0.004 eV (0.6% of their mean size), and by at most 0.03."], "outcome": "The top is a saddle that was converged on DFT's forces, with a negative curvature along its mode. DFT relaxations from its two sides gave the structures before and after it. Those could stop at 0.05 eV/Å, so either may be a shelf and no true minimum.", "top_above_the_reactants_eV": {"rev-vdW-DF2": 1.49, "r²SCAN+rVV10": 1.54, "optB88-vdW": 1.56, "RPBE": 1.58, "range": "0.09 eV, 6% of their mean size (0.07 eV without RPBE)"}, "reaction_energy_eV": {"rev-vdW-DF2": 1.23, "r²SCAN+rVV10": 1.23, "optB88-vdW": 1.32, "RPBE": 1.34, "range": "0.11 eV, 9% of their mean size (0.09 eV without RPBE)", "signs": "agree"}, "rates": {"about": "By transition-state theory, at kT/h over the highest in free energy of the top and the two sides, with no tunnelling, diffusion or count of equivalent paths. Where two fragments meet, a constant is per site, and is to be multiplied by both coverages. The adsorbate's atoms vibrate harmonically on a rigid slab, with imaginary modes and those under 50 cm⁻¹ raised to that, which understates the entropy of what is loosely bound.", "°C": [200, 300, 400], "forward": {"rev-vdW-DF2_zero_point_change_to_the_top_eV": -0.12, "rev-vdW-DF2_prefactor_over_the_top_at_300_°C_per_s": "4.1e+12", "log10_rate_constant_per_s": {"rev-vdW-DF2": [-2.1, 0.5, 2.4], "r²SCAN+rVV10": [-2.6, 0.1, 2.0], "optB88-vdW": [-2.8, -0.1, 1.9], "RPBE": [-3.0, -0.3, 1.7], "range": [0.9, 0.8, 0.7], "range_without_RPBE": [0.7, 0.6, 0.5]}}, "backward": {"rev-vdW-DF2_zero_point_change_to_the_top_eV": -0.09, "rev-vdW-DF2_prefactor_over_the_top_at_300_°C_per_s": "8.5e+12", "log10_rate_constant_per_s": {"rev-vdW-DF2": [11.1, 11.4, 11.7], "r²SCAN+rVV10": [10.6, 11.0, 11.3], "optB88-vdW": [11.3, 11.6, 11.8], "RPBE": [11.3, 11.6, 11.8], "range": [0.7, 0.6, 0.5], "range_without_RPBE": [0.7, 0.6, 0.5]}}}, "in_rev-vdW-DF2": {"apart": {"C6H6*": "C to 2 Mo (×2); C to 1 Mo (×3); C to 3 Mo", "O*": "O to 3 Mo", "cyclo[CCHCHCHCHCH]*": "C to 3 Mo; C to 2 Mo (×2); C to 1 Mo (×3)", "OH*": "O to 3 Mo"}, "along_the_path": {"before": {"eV_against_the_top_on_the_structures_mesh": -1.47, "parting_C9–H10_Å": 1.1, "forming_H10–O13_Å": 2.51, "bonded": "C to 2 Mo (×3); C to 1 Mo (×3); O to 3 Mo"}, "top": {"eV_against_the_top_on_the_structures_mesh": 0.0, "parting_C9–H10_Å": 1.57, "forming_H10–O13_Å": 1.17, "bonded": "C to 1 Mo (×4); C to 2 Mo; C to 3 Mo; H to 1 Mo; O to 3 Mo"}, "after": {"eV_against_the_top_on_the_structures_mesh": -0.32, "parting_C9–H10_Å": 2.93, "forming_H10–O13_Å": 0.97, "bonded": "C to 1 Mo (×4); C to 2 Mo; C to 3 Mo; O to 3 Mo"}}, "at_the_top": {"bonds_to_the_slab_Å": {"C1–Mo(s)": [2.54], "C3–Mo(s)": [2.22], "C5–Mo(s)": [2.57, 2.68], "C7–Mo(s)": [2.19], "C9–Mo(s)": [2.25, 2.5, 2.62], "H10–Mo(s)": [2.04], "C11–Mo(s)": [2.22], "O13–Mo(s)": [2.1, 2.12, 2.27]}, "own_bonds_Å": {"C1–C3": 1.45, "C3–C5": 1.45, "C5–C7": 1.43, "C7–C9": 1.47, "C1–C11": 1.43, "C9–C11": 1.47, "H10–O13": 1.17}, "bader_charge_e": -1.84, "bader_charges_e": {"C1": -0.16, "C3": -0.19, "C5": -0.15, "C7": -0.19, "C9": -0.5, "C11": -0.18, "O13": -1.13}, "work_function_eV": {"clean": 4.84, "with_it": 4.27}, "d_band_centre_of_the_bonded_atoms_when_clean_eV": -0.21, "largest_move_of_a_slab_atom_Å": 0.18, "wavenumbers_cm-1": "1140i 105 163 191 220 246 315 326 397 464 483 503 555 559 607 658 689 702 833 850 887 921 952 956 1081 1095 1153 1178 1268 1311 1323 1354 1386 1478 3014 3019 3044 3053 3068", "structure_Å": "C1 0.00 0.00 2.31; H2 -0.17 -1.02 2.68; C3 1.36 0.50 2.36; H4 2.13 -0.11 2.84; C5 1.56 1.94 2.31; H6 2.52 2.33 2.67; C7 0.45 2.83 2.21; H8 0.55 3.85 2.61; C9 -0.86 2.29 1.83; H10 -1.54 3.70 1.91; C11 -1.12 0.89 2.21; H12 -2.08 0.60 2.63; O13 -1.65 4.75 1.42; Mo(s) -1.09 0.39 0.05; Mo(s) 1.64 0.33 0.16; Mo(s) 0.78 2.86 0.04; Mo(s) -2.11 2.97 0.09; Mo(s) -3.03 5.56 0.05; Mo(s) -0.19 5.49 0.08"}}, "run_times": ["a search for a fragment's poses with the learned potential PET-MAD (76 atoms): 337 s on 16 vCPUs (AMD EPYC).", "a search for a step's saddles with the learned potential PET-MAD (77 atoms): 487 s on 16 vCPUs (AMD EPYC).", "rev-vdW-DF2 search for a saddle and its ends in our DFT code, with the learned potential PET-MAD choosing the steps (77 atoms): 1,164 s on 16 vCPUs (AMD EPYC).", "rev-vdW-DF2 relaxation of a slab in our DFT code (64 atoms): 29 s on 16 vCPUs (AMD EPYC).", "rev-vdW-DF2 single point on a slab in our DFT code, with a search for lower electronic states, 3 runs (64 to 77 atoms): 19 to 377 s each on 16 vCPUs (AMD EPYC).", "r²SCAN+rVV10 single point on a slab in our DFT code, with a search for lower electronic states, 2 runs (64 to 77 atoms): 123 to 184 s each on 16 vCPUs (AMD EPYC).", "optB88-vdW single point on a slab in our DFT code, with a search for lower electronic states, 2 runs (64 to 77 atoms): 37 to 55 s each on 16 vCPUs (AMD EPYC).", "RPBE single point on a slab in our DFT code, with a search for lower electronic states, 2 runs (64 to 77 atoms): 32 to 60 s each on 16 vCPUs (AMD EPYC).", "searches for saddles and their ends with a learned potential, and not DFT (77 atoms): 10 s on one shared H100.", "rev-vdW-DF2 force constants of an adsorbate by finite differences in our DFT code, 3 runs (77 atoms): 402 to 581 s each on 16 vCPUs (AMD EPYC)."]}